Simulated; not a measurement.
{"formula": "Tl2PbSnF6", "space_group": "P1", "property": "Bader charges", "method": {"name": "r²SCAN, with Bader's analysis of the density", "program": "our DFT code", "known_error": "In our tests on over 100 crystals, our DFT code's and VASP's mean charges of an element differed by 0.01 e in the median, and by about 0.3 e at most, in perchlorates, where our DFT code's match a calculation with all the electrons."}, "notes": ["A Bader charge is not an oxidation state: in a salt it's usually smaller, and in an alloy it also counts how the atoms share the space.", "Our own script averages the atoms' charges, and gives any maximum of the density on a bond between two like atoms of a non-metal or metalloid to those atoms.", "The values leave out spin–orbit coupling.", "The remaining notes are on the crystal's structure and ground state.", "Without spin–orbit coupling, the gap in r²SCAN of a halide of Tl or Pb is typically about 10% too narrow.", "With spin–orbit coupling a gap in r²SCAN is usually too narrow, so it needn't be nearer the real one than the gap without."], "structure": {"cell": {"a": 6.664, "b": 6.111, "c": 6.646, "alpha": 68.47, "beta": 54.4, "gamma": 69.36}, "sites": [["Tl", "1a", 0, 0, 0], ["Tl", "1a", 0.4923, 0.5064, 0.4988], ["Pb", "1a", 0.254, 0.2554, 0.2567], ["Sn", "1a", 0.769, 0.746, 0.7556], ["F", "1a", 0.1232, 0.8922, 0.5614], ["F", "1a", 0.0594, 0.3869, 0.6338], ["F", "1a", 0.43, 0.6008, 0.1166], ["F", "1a", 0.6282, 0.0553, 0.9231], ["F", "1a", 0.5391, 0.1253, 0.3617], ["F", "1a", 0.8838, 0.6035, 0.0167]], "relaxed_in": "r²SCAN", "starting_structure": "a calculated one from the Alexandria database"}, "values": {"mean_charges_e": {"Tl": 0.84, "Pb": 1.53, "Sn": 1.59, "F": -0.8}, "mean_basin_volumes_Å3": {"Tl": 31.2, "Pb": 24.9, "Sn": 23.5, "F": 15.1}}, "ground_state": {"method": "r²SCAN", "program": "our DFT code", "energy_above_hull_meV_per_atom": 25, "magnetic_order": "none"}, "run_times": {"this_property": ["Our DFT code, r²SCAN single point with Bader charges (10 atoms, 210 k-points): 15 s on 16 vCPUs (Intel Xeon)."]}}